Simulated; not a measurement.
{"formula": "Mg3NiAg2", "space_group": "P4/mmm", "property": "plasma frequency and Fermi velocity", "method": {"name": "r²SCAN", "program": "The DFT code and BoltzTraP2 26.3.1", "known_error": "In our tests on 28 metals, its plasma frequencies missed the measured ones by 13% in the median and were mostly too high, most of all in the magnets Fe and FeSn, at 1.7 and 2.6 times the measured."}, "notes": ["BoltzTraP2 interpolated the bands from 1744 irreducible k-points. The sums over the Fermi surface are at 300 K, without spin–orbit coupling. The plasma frequency is Drude's, unscreened. All electrons are taken to have one mean free path λ, which isn't calculated. Correlations that make electrons heavier are left out.", "These are the figures of the magnetic order that is given, and can change much with that order."], "caution": "The crystal's structure or ground state is in some doubt; see the notes after the results.", "structure": {"cell": {"a": 3.139, "c": 10.109}, "sites": [["Mg", "1a", 0, 0, 0], ["Mg", "2g", 0, 0, 0.3557], ["Ni", "1d", 0.5, 0.5, 0.5], ["Ag", "2h", 0.5, 0.5, 0.1804]], "relaxed_in": "r²SCAN", "starting_structure": "a calculated one from the Alexandria database"}, "values": {"plasma_frequency_eV": 6.35, "rms_fermi_velocity_1e5_m_per_s": 8.03, "resistivity_times_mean_free_path_1e-16_ohm_m2": 11.3, "lowest_plasma_frequency_eV": 5.74, "highest_plasma_frequency_eV": 6.64, "resistivity_times_mean_free_path_along_best_axis_1e-16_ohm_m2": 10.2, "resistivity_times_mean_free_path_along_worst_axis_1e-16_ohm_m2": 14.5}, "ground_state": {"method": "r²SCAN", "program": "dft", "energy_above_hull_meV_per_atom": 34, "magnetic_order": "antiferromagnetic", "kind_of_order_is_decided_in_this_method": false}, "notes_on_the_results": {"notes": ["The plasma frequency is 6.64 eV in the ab plane and 5.74 along c, with a root mean square of 6.35. On their own k-mesh, these sums have 0.40 states per eV and atom at the Fermi level.", "The resistivity times λ is 10.2 × 10⁻¹⁶ Ω m² in the ab plane and 14.5 along c, with a harmonic mean of 11.3.", "The remaining notes are on the crystal's structure and ground state.", "The magnetic order is undecided, since the lowest states are too close to rank with confidence. DFT often gives a metal weak moments that the real one lacks, so this one's may not be real."]}, "run_times": {"this_property": ["r²SCAN single point with band energies, 12 runs (12 atoms, 484 k-points, spin-polarised): from 17 s (bands at 63 k-points) to 49 s (bands at 581 k-points) on 16 vCPUs, summing to 6.5 min.", "BoltzTraP2, band interpolation and Boltzmann transport, 5 runs (12 atoms, 22 bands): from 34 s (63 irreducible k-points) to 60 s (1,744 irreducible k-points) on 4 vCPUs (AMD EPYC), summing to 3.5 min.", "Together these used 2.0 vCPU-hours."]}}